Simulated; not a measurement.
{"formula": "Co3Ga", "space_group": "Fm-3m", "property": "phonon-limited electrical resistivity", "method": {"name": "Harmonic phonons and their coupling to each spin's electrons by linear response in PBEsol, without spin–orbit coupling, and then the Boltzmann equation with the spins held in the ground state's order, whose result our own script scales to the converged plasma energies", "program": "dft", "known_error": "It leaves out magnons and disorder of the spins, and in our tests it gave 0.24 to 0.79 times the measured resistivities of seven magnets that are ordered at 300 K, and Fe's current a polarisation of 21%, against 77% measured in a film (arXiv:2412.20531)."}, "notes": ["The mesh of phonons stands for a supercell 12 Å wide.", "The current is shared between the spins by Ziman's formula, as if only phonons scattered, and no collision flipped a spin.", "Magnons and disorder of the spins are left out. They add to the resistivity and mix the two spins' currents, the more so the nearer the ordering temperature is, which isn't calculated here.", "A magnet's phonons are interpolated plainly, with no correction from the mesh for the Fermi surface, which can put λ a fifth or more off.", "These numbers are for spins that are held in order, which can itself make directions differ. If the real crystal orders only below 300 K, or not at all, then at 300 K its current isn't polarised, and any disordered moments may scatter more than the phonons do.", "It's in PBEsol since we don't run r²SCAN's linear response on magnets.", "The remaining notes are on the crystal's structure and ground state.", "r²SCAN puts the magnetic metals Cr, Fe and Co too low in energy beside many of their compounds, so one that has been made can seem unstable, most of all where that element is among its competing phases.", "r²SCAN can give a metal moments that are too large, or that the real one lacks, and can choose the wrong order."], "caution": "Some of these results are doubtful; see the notes after them.", "structure": {"cell": {"a": 5.674}, "sites": [["Co", "4a", 0, 0, 0], ["Co", "8c", 0.25, 0.25, 0.25], ["Ga", "4b", 0.5, 0.5, 0.5]], "relaxed_in": "r²SCAN", "starting_structure": "a calculated one from the Alexandria database"}, "values": {"resistivity_300K_microohm_cm": 8.4, "current_weighted_mean_free_path_300K_nm": 16, "currents_spin_polarisation_towards_the_majority_percent": 87, "carriers_by_spin": {"majority": {"plasma_energy_eV": 5.3, "states_at_fermi_level_per_eV_per_atom": 0.21, "electron_phonon_coupling_lambda": 0.21, "transport_electron_phonon_coupling": 0.24}, "minority": {"plasma_energy_eV": 2.1, "states_at_fermi_level_per_eV_per_atom": 0.99, "electron_phonon_coupling_lambda": 0.49, "transport_electron_phonon_coupling": 0.54}}}, "ground_state": {"method": "r²SCAN", "program": "dft", "energy_above_hull_meV_per_atom": 11, "magnetic_order": "ferromagnetic"}, "notes_on_the_results": {"notes": ["The values aren't for the structure given, but for the one to which it relaxes again in PBEsol, where its volume is 3.3% smaller. The moments within its atoms' spheres are 22% below the ground state's, and its net moment is 4.00 μB per formula unit, against the ground state's 5.01.", "Any mean free path isn't scaled to the converged plasma energies, and its convergence wasn't checked. With an eighth of the points on the mesh for the Fermi surface, the resistivity differs by 1%. For any spin that carries much of the current, the full mesh's density of states is within 3% of the converged one. The phonons' own mesh wasn't refined. The phonons were calculated directly at none of the wavevectors that would double the primitive cell, so an instability there could be missed.", "The remaining notes are on the crystal's structure and ground state.", "Learned potentials relaxed some other structures of this formula and put them higher, and DFT didn't calculate them, so one may still be lower."]}, "run_times": {"this_property": ["PBEsol single point (4 atoms, 6×6×6 k-mesh, spin-polarised): 4 s on 4 vCPUs (AMD EPYC).", "PBEsol relaxation, 2 runs (4 atoms, spin-polarised): 12 s (9×9×9 k-mesh, 6 steps) and 20 s (17×17×17 k-mesh, 5 steps) on 4 vCPUs (AMD EPYC).", "PBEsol DFPT electron–phonon coupling with its ground state and Boltzmann resistivity (4 atoms, 9×9×9 k-mesh, 3×3×3 q-mesh, 24×24×24 fine k- and q-mesh, spin-polarised): 5.7 min on 16 vCPUs (AMD EPYC).", "Together these used 93 vCPU-minutes."]}}